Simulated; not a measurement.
{"formula": "Bi2Cu3O8", "space_group": "P2_1/c", "property": "relaxed structure and formation energy", "method": {"name": "r²SCAN+U (U = 3 eV on Cu)", "program": "dft", "known_error": "On oxides, oxysalts and halides of mono- and divalent Cu in our tests, each left out of the fit of its elements' energies, it missed measured formation enthalpies by 0.02 eV per atom on average. Its competing phases and elements may have used one too. Put on one zero, their energies agreed within 0.13 meV per atom in nine of ten, but about one magnetic run in fifty ended in another state."}, "notes": ["The values with spin–orbit coupling rest on a further run, with no atom moved. All the others leave it out. In our tests on four compounds of Pb, formation energies lay 0.12 eV per atom below measured enthalpies on average without the coupling, and 0.03 below with it.", "The hull is built from a list of measured and predicted phases of these elements, in the same method. Most of those were relaxed by a learned potential and then loosely by DFT, which in a few left the potential's cell as it was.", "The energies of the metals with a U, and of O₂, F₂ and Cl₂, each have a shift that is fitted to measured formation enthalpies.", "The states at the Fermi level are averaged over about 0.1 eV.", "A label such as Cu1 counts that element's sites, in the structure's order.", "The formation energy is relative to rhombohedral Bi, Cu's fitted energy and O₂'s fitted energy."], "caution": "Some of these results are doubtful; see the notes after them.", "structure": {"cell": {"a": 5.567, "b": 11.413, "c": 5.479, "beta": 110.61}, "sites": [["Bi", "4e", 0.2842, 0.0985, 0.5794], ["Cu", "2a", 0, 0, 0], ["Cu", "4e", 0.2397, 0.7389, 0.2646], ["O", "4e", -0.0007, 0.2463, 0.5684], ["O", "4e", 0.1261, 0.5418, 0.2464], ["O", "4e", 0.3197, 0.5078, 0.7603], ["O", "4e", 0.4796, 0.7517, 0.0965]], "relaxed_in": "r²SCAN+U (U = 3 eV on Cu)", "before_relaxation": {"source": "a guess, made by putting other elements into another crystal's structure, and relaxing or resizing it with learned potentials", "space_group": "P2_1/c", "cell": {"a": 5.586, "b": 11.831, "c": 5.348, "beta": 111.24}, "sites": [["Bi", "4e", 0.2862, 0.0947, 0.5893], ["Cu", "2a", 0, 0, 0], ["Cu", "4e", 0.2341, 0.7403, 0.228], ["O", "4e", 0.0036, 0.2412, 0.6124], ["O", "4e", 0.1196, 0.5474, 0.244], ["O", "4e", 0.323, 0.5005, 0.7529], ["O", "4e", 0.4724, 0.7476, 0.0657]]}}, "values": {"formation_energy_eV_per_atom": -0.797, "energy_above_hull_meV_per_atom": 131, "band_gap_eV": 0.0, "states_at_fermi_level_per_eV_per_atom": 0.34, "unenhanced_sommerfeld_coefficient_mJ_per_K2_per_mol_of_atoms": 0.8, "density_g_per_cm3": 7.51, "volume_Å3_per_atom": 12.53, "magnetic_order": "none", "formation_energy_with_spin_orbit_eV_per_atom": -0.723, "band_gap_with_spin_orbit_eV": 0.0, "states_at_fermi_level_with_spin_orbit_per_eV_per_atom": 0.34, "dimensions_of_bonding": 3, "is_polar": false, "nearest_neighbours_Å": {"Cu–O": 1.83, "Bi–O": 2.18}, "neighbours": {"Bi": "7 O at 2.18 to 2.57 Å", "Cu1": "4 O (2 at 1.83 and 2 at 1.85 Å) [CuO₄ square]", "Cu2": "5 O (4 at 1.84 to 1.88 and 1 at 2.33 Å) [distorted CuO₅ square pyramid]", "O1": "2 Cu at 1.84 and 1.87 Å (96° apart) and 1 Bi at 2.30 Å", "O2": "2 Cu at 1.83 and 2.33 Å and 2 Bi at 2.18 and 2.44 Å", "O3": "1 Cu at 1.85 Å and 2 Bi at 2.19 and 2.31 Å", "O4": "2 Cu at 1.84 and 1.88 Å (95° apart) and 2 Bi at 2.48 and 2.57 Å"}, "shortest_distances_of_other_pairs_Å": {"Cu–Cu": 2.75, "Bi–Cu": 3.1, "Bi–Bi": 3.61}, "lowest_mixture_of_other_formulas": [{"formula": "BiO2", "space_group": "C2/c", "share_of_atoms": 0.462, "formation_energy_eV_per_atom": -1.199, "structure_is_from": "the Materials Project"}, {"formula": "CuO", "space_group": "C2/c", "share_of_atoms": 0.462, "formation_energy_eV_per_atom": -0.813, "structure_is_from": "the Materials Project"}, {"formula": "O2", "share_of_atoms": 0.077}], "energy_above_that_mixture_meV_per_atom": 131}, "notes_on_the_results": {"notes": ["DFT reaches this structure both by itself and after a learned potential has taken the relaxation's first steps. No distortion of lower symmetry was looked for, except any that an order of spins or orbitals brings, so the crystal may be unstable against one.", "Learned potentials relaxed some other structures of this formula and put them higher, and DFT didn't calculate them, so one may still be lower.", "No lower state came from starting with parallel or opposed spins.", "Occupations of the d shells' natural orbitals, out of 1 for each spin, with U = 3 eV on Cu: Cu1, 0.99 × 3, 0.98, 0.65 in both spins; Cu2, 0.99 × 3, 0.98, 0.65 in both spins.", "The crystal comes out as a metal with its U, which suits insulators: a U favours moments, and an order of charges or orbitals that would open a gap can be missed."]}, "run_times": {"relaxation_and_ground_state": ["The learned potential PET-MAD, first guess at the structure, which DFT may not use (26 atoms): 19 s on 4 vCPUs (AMD EPYC).", "r²SCAN+U single point (26 atoms, 24 k-points, spin-polarised): 37 s on 4 vCPUs (AMD EPYC).", "r²SCAN+U single point, 19 runs: from 12 s (26 atoms, 96 k-points, light settings) to 66 s (52 atoms, 48 k-points, spin-polarised, light settings) on 16 vCPUs (AMD EPYC), summing to 11 min.", "r²SCAN+U relaxation, 2 runs (26 atoms, 7 steps): 31 s (48 k-points) and 46 s (132 k-points) on 16 vCPUs (AMD EPYC).", "r²SCAN+U single point with band energies (26 atoms, 288 k-points, bands at 244 k-points): 55 s on 16 vCPUs (AMD EPYC).", "r²SCAN+U single point with density of states (26 atoms, 72 k-points, 576-point k-mesh for the density of states): 29 s on 16 vCPUs (AMD EPYC).", "r²SCAN+U+SOC single point with density of states (26 atoms, 72 k-points, 576-point k-mesh for the density of states): 12 min on 32 vCPUs (AMD EPYC).", "Together these used 10 vCPU-hours."]}}